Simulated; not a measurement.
{"formula": "AsP2BrO8", "space_group": "C2/m", "property": "effective masses", "method": {"name": "r²SCAN without spin–orbit coupling or phonons, as the bare bands' conductivity masses, averaged over each edge's carriers at 300 K", "program": "The DFT code and BoltzTraP2 26.3.1", "known_error": "We have no test on bands as narrow as its holes', whose masses depend strongly on the functional, and whose real carriers often hop as small polarons, while in our tests the electrons' masses of 12 semiconductors were 8% off HSE06's."}, "notes": ["A carrier's mass is the harmonic mean over directions.", "The distance to the next band is the least at one k-point, among the states within 0.1 eV of the edge.", "Coordinates of k are in the reciprocal axes of the conventional cell.", "The remaining notes are on the crystal's structure and ground state.", "The gap in r²SCAN is typically 20 to 30% too narrow, by our tests."], "structure": {"cell": {"a": 7.949, "b": 4.999, "c": 8.617, "beta": 100.93}, "sites": [["As", "2a", 0, 0, 0], ["P", "4i", 0.3173, 0, 0.8219], ["Br", "2c", 0, 0, 0.5], ["O", "4i", 0.2127, 0, 0.9556], ["O", "4i", 0.227, 0, 0.6544], ["O", "8j", 0.0626, 0.2512, 0.1516]], "relaxed_in": "r²SCAN", "starting_structure": "a calculated one from the Alexandria database"}, "values": {"electron_mass_mₑ": 0.59, "electron_masses_by_direction_mₑ": {"at 4° from [101]": 0.31, "along b": 0.56, "along [10−1]": 15}, "electron_density_of_states_mass_mₑ": 1.3, "effective_density_of_conduction_states_at_300_K_per_cm3": 3.8e+19, "conduction_bottom_at": "zone-boundary point k = (1, 0, −0.5)", "distance_to_the_next_conduction_band_eV": 1.86, "hole_mass_mₑ": 4.8, "hole_masses_by_direction_mₑ": {"at 19° from [101]": 3.1, "along b": 3.9, "at 14° from [10−1]": 19}, "hole_density_of_states_mass_mₑ": 5.1, "effective_density_of_valence_states_at_300_K_per_cm3": 2.8e+20, "valence_top_at": "zone-boundary point k = (1, 0, −0.5)", "distance_to_the_next_valence_band_eV": 0.11}, "ground_state": {"method": "r²SCAN", "program": "dft", "energy_above_hull_meV_per_atom": 57, "magnetic_order": "none"}, "run_times": {"this_property": ["r²SCAN single point with band energies (12 atoms, 64 k-points, bands at 86 k-points): 30 s on 4 vCPUs (Intel Xeon).", "r²SCAN single point with band energies, 4 runs (12 atoms, 64 k-points): from 10 s (bands at 257 k-points) to 14 s (bands at 320 k-points) on 16 vCPUs (Intel Xeon), summing to 47 s.", "BoltzTraP2, band interpolation and Boltzmann transport (12 atoms, 3 bands, 577 irreducible k-points): 6 s on 4 vCPUs (AMD EPYC).", "Together these used 15 vCPU-minutes."]}}